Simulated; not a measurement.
{"formula": "Ta2Mn3Sn", "space_group": "P6_3/mmc", "property": "magnetocrystalline anisotropy and orbital moments", "method": {"name": "r²SCAN with spin–orbit coupling, in the projected form, by second variation, summed by tetrahedra, without the spins' canting", "program": "dft", "known_error": "On 20 ferromagnetic metals in our tests, given their measured structures and orders, it had the measured easy direction for 16 and the anisotropy constant within a factor of two for 10, but another order can reverse its sign. r²SCAN has no unique form for spins that can tilt. On 60 random magnets with small cells, in the DFT code but with smearing, older PAW data and coarser k-meshes, the spin–orbit part in its multicollinear form, which we trust less, differed from the projected form's by a median of 21%, and had the other sign for 6."}, "notes": ["These values belong to the calculated collinear order, which may well not be the real one, and another order would have others.", "With so heavy an element, second variation can be a third off a self-consistent result.", "The anisotropy is for 0 K, and includes the dipolar energy. We haven't tested the orbital moments against measurements.", "The remaining notes are on the crystal's structure and ground state.", "r²SCAN puts grey tin, the reference for Sn, about 0.1 eV per atom too far below white tin, the metal (against the real difference in Mehl et al., arXiv:2010.07168). So a metal's formation energy can be about 0.1 eV too high for each Sn atom, as our fit to measured intermetallics also finds, with a wide scatter. That changes its energy above the hull only where elemental Sn is a competing phase.", "A non-collinear magnetic order, of which none was calculated, may be lower.", "r²SCAN can give a metal moments that are too large, or that the real one lacks, and can choose the wrong order.", "r²SCAN's large moments on Mn made several metals' volumes over 5% too large in our tests."], "caution": "The crystal's structure or ground state is in some doubt; see the notes after the results.", "values": {"anisotropy_constant_MJ_per_m3": 0.92, "anisotropy_energy_meV_per_magnetic_atom": 0.18, "easy_axis": "c", "hard_axis": "[120]", "direction_is_clear_of_the_k_point_error": true, "orbital_moments_μB": {"spins along c": {"Ta": -0.011, "Mn": -0.002}, "spins along a": {"Ta": 0.005, "Mn": 0.012}}}, "structure": {"cell": {"a": 5.099, "c": 8.445}, "sites": [["Ta", "4f", "1/3", "2/3", 0.0666], ["Mn", "6h", 0.823, 0.646, 0.25], ["Sn", "2a", 0, 0, 0]], "relaxed_in": "r²SCAN", "starting_structure": "a guess, made by putting other elements into a structure that a learned potential had relaxed, and scaling its cell"}, "ground_state": {"method": "r²SCAN", "program": "dft", "energy_above_hull_meV_per_atom": 56, "magnetic_order": "antiferromagnetic"}, "notes_on_the_results": {"notes": ["In the calculated order, spins are opposed in 2/3 of the Mn–Mn pairs at 2.39 Å and in 2/3 at 2.71 Å. The real crystal's pattern can be another.", "Spin–orbit coupling is added to the collinear state by second variation. In r²SCAN the spin moments within atomic spheres are Ta ±0.10; Mn ±3.03 and ±2.95 μB.", "The easiest direction is c. Spins along a cost 0.181 meV per magnetic atom more, and along [120], the hardest, 0.232. The barrier between the first two is K = 0.92 MJ/m³, to within about 0.08 from the k-points and how they are summed. The order has less symmetry than the crystal, and this is for the domain whose spins are reversed by the shortest step along [110] and kept by that along a.", "In meV per magnetic atom, the energy along a less that along c is made of +0.158 from spin–orbit coupling in second variation with smearing, −0.031 from removing the smearing and +0.054 from the dipolar fields between the atoms (without a sample's shape). Half the change in each element's spin–orbit energy is Ta +0.034, Mn +0.011, Sn +0.060. That splits what two elements cause together equally between them, and would add up to the first part if second order were exact.", "Orbital moments are means over a site's atoms, projected on orthogonalised (Löwdin) atomic orbitals, in second variation, and positive where parallel to the atom's spin.", "The dipolar part is summed over the spin density of the run without spin–orbit coupling. It leaves out each atom's field on itself, taking an atom to be all the points that lie nearest to it. With touching spheres as the atoms, it would be +0.055 meV per magnetic atom, in place of +0.054.", "In its projected form, r²SCAN sees the spin density only along the direction that is being tested, so a tilt of the spins away from that direction has no exchange field. Symmetry lets the spins cant when they lie along some of these directions. The projected form leaves out the energy of that canting, which can exceed the whole anisotropy, and reverse its sign.", "The finest k-mesh has 2,916 points. The directions' energies are summed on it by tetrahedra, which have no smearing but converge more slowly with the k-mesh. The density, the spin and orbital moments and the elements' shares have a Gaussian smearing of 0.1 eV. The PAW data and the cutoff, of 528 eV, are the defaults of the DFT code.", "The remaining notes are on the crystal's structure and ground state.", "In its magnetic order, a distortion strains the crystal by up to 0.7% and shifts atoms by up to 0.08 Å, which is averaged out in the structure that is given."]}, "run_times": {"this_property": ["r²SCAN single point (24 atoms, 108 k-points, spin-polarised): 56 s on 16 vCPUs (Intel Xeon).", "NumPy and SciPy, dipolar sum over the spin density: 9 s on 16 vCPUs (Intel Xeon).", "r²SCAN single point with force-theorem magnetic anisotropy, continued from the converged state, 2 runs (24 atoms, 108 k-points, spin-polarised): 19 min (864-point k-mesh for the non-self-consistent bands) and 46 min (2,916-point k-mesh for the non-self-consistent bands) on 16 vCPUs (Intel Xeon).", "Together these used 18 vCPU-hours."]}}